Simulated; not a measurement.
{"formula": "K3HoSi3O9", "space_group": "Pmn2_1", "property": "Bader charges", "method": {"name": "r²SCAN, with Bader's analysis of the density", "program": "our DFT code", "known_error": "In our tests on ten compounds of lanthanides with 4f in the core, our DFT code's charge on the lanthanide was 0.03 to 0.08 e higher than VASP's, and no other element's differed by more."}, "notes": ["Sites are numbered by element in the order of the structure's list, and are given only where an element's atoms differ by 0.05 e or more.", "A Bader charge is not an oxidation state: in a salt it's usually smaller, and in an alloy it also counts how the atoms share the space.", "Our own script averages the atoms' charges, and gives any maximum of the density on a bond between two like atoms of a non-metal or metalloid to those atoms.", "The remaining notes are on the crystal's structure and ground state.", "Ho is calculated as trivalent, with its 4f electrons held in the core, so their moment and levels are left out. Its PAW file is pslibrary's, regenerated with an added f projector that was set by agreement with VASP.", "The gap in r²SCAN is usually too narrow, but the 4f levels that are left out, above all Pr's and Tb's, can really lie inside a wide gap, and make the real one narrower still."], "caution": "The crystal's structure or ground state is in some doubt; see the notes after the results.", "values": {"mean_charges_e": {"K": 0.87, "Ho": 2.27, "Si": 3.31, "O": -1.65}, "charges_of_unlike_sites_e": {"O1": -1.7, "O2": -1.72, "O3": -1.62, "O4": -1.62, "O5": -1.71, "O6": -1.62, "O7": -1.61, "O8": -1.71, "O9": -1.62, "O10": -1.62}, "mean_basin_volumes_Å3": {"K": 20.5, "Ho": 13.1, "Si": 2.8, "O": 17.8}}, "structure": {"cell": {"a": 13.83, "b": 5.811, "c": 12.822}, "sites": [["K", "2a", 0, 0.1621, 0], ["K", "2a", 0, 0.2214, 0.2577], ["K", "2a", 0, 0.8081, 0.7142], ["K", "2a", 0, 0.8118, 0.4642], ["K", "4b", 0.2086, 0.343, 0.776], ["Ho", "4b", 0.2401, 0.8341, 0.6113], ["Si", "4b", 0.1099, 0.3138, 0.5198], ["Si", "4b", 0.115, 0.6646, 0.0913], ["Si", "4b", 0.215, 0.8356, 0.8985], ["O", "2a", 0, 0.3292, 0.4655], ["O", "2a", 0, 0.7257, 0.1016], ["O", "4b", 0.1167, 0.0842, 0.5885], ["O", "4b", 0.131, 0.5515, 0.5796], ["O", "4b", 0.1367, 0.6733, 0.9638], ["O", "4b", 0.1351, 0.408, 0.1329], ["O", "4b", 0.1691, 0.8667, 0.1528], ["O", "4b", 0.1775, 0.288, 0.4137], ["O", "4b", 0.1873, 0.8211, 0.7775], ["O", "4b", 0.2135, 0.0903, 0.9472]], "relaxed_in": "r²SCAN", "starting_structure": "a calculated one from the Materials Project"}, "ground_state": {"method": "r²SCAN", "program": "our DFT code", "energy_above_hull_meV_per_atom": 7, "magnetic_order_without_4f_moments": "none"}, "notes_on_the_results": {"notes": ["The basins leave out 6% of the cell, where the density is under 0.001 electrons per bohr³.", "The remaining notes are on the crystal's structure and ground state.", "Learned potentials relaxed some other structures of this formula and put them higher, and DFT didn't calculate them, so one may still be lower."]}, "run_times": {"this_property": ["Our DFT code, r²SCAN single point with Bader charges (64 atoms, 40 k-points): 49 s on 16 vCPUs (AMD EPYC)."]}}